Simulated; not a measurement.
{"formula": "Ba2Ni2Ge", "space_group": "R-3m", "property": "magnetic ground state among collinear orders", "method": {"name": "r²SCAN+rVV10", "program": "dft", "known_error": "On metals of V to Ni other than oxides and halides in our tests, it told rightly whether a magnet has a net moment or is an antiferromagnet in 82 of 96, made strong magnets' net moments 14% too large on average, and gave moments to 13 of 22 that have no magnetic order. Its competing phases and elements may have used any of our builds. Put on one zero, their energies agreed within 0.13 meV per atom in nine of ten, but about one magnetic run in fifty ended in another state."}, "notes": ["The moments are spins alone, and a site's is that within a sphere whose radius is about 0.4 of its atom's shortest bond.", "The polarisation is averaged over about 0.1 eV.", "r²SCAN+rVV10 can give a metal moments that are too large, or that the real one lacks, and can choose the wrong order."], "caution": "Some of these results are doubtful; see the notes after them.", "values": {"magnetic_order": "ferromagnetic", "kind_of_order_is_decided_in_this_method": false, "net_moment_μB_per_formula_unit": 1.0, "magnetisation_T": 0.085, "site_moments_μB": {"Ba": 0.06, "Ni": 0.09}, "spin_polarisation_at_fermi_level_percent": 13, "list_of_orders": [{"order": "parallel spins", "energy_meV_per_magnetic_atom": 0}, {"order": "no moments", "energy_meV_per_magnetic_atom": 27}]}, "structure": {"cell": {"a": 4.138, "c": 27.609}, "sites": [["Ba", "6c", 0, 0, 0.4277], ["Ni", "6c", 0, 0, 0.3185], ["Ge", "3a", 0, 0, 0]], "relaxed_in": "r²SCAN+rVV10", "starting_structure": "a calculated one from the Alexandria database"}, "ground_state": {"method": "r²SCAN+rVV10", "program": "dft", "energy_above_hull_meV_per_atom": 95}, "notes_on_the_results": {"notes": ["By their coarse meshes of k-points, the list's energies can be several meV off.", "The magnetic order is undecided, since a rougher run with opposed spins, which are slight within the atomic spheres, ended near or below parallel spins and wasn't followed up. The values are for the lowest of the other states.", "No state is clearly lower than this one, of those found from six collinear starts. The list's distances and energies, per Ni, are from rougher runs with fewer k-points, on the structure relaxed from parallel spins. With the two compared states relaxed and with the full k-points, the best other state lies 26 meV per Ni higher. Most of the moment lies outside the spheres of the atoms that count as magnetic, so these energies aren't couplings between those atoms' spins. One rougher run, whose opposed spins are slight within the atomic spheres, ended 3.0 meV per Ni above parallel spins, and isn't counted among the other states. So parallel spins may lead by less or not at all."]}}